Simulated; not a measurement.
{"formula": "Ti2TaZnC", "space_group": "P4/mmm", "property": "electric field gradients and quadrupole couplings", "method": {"name": "r²SCAN", "program": "dft", "known_error": "In our tests on 74 crystals, 83 quadrupole couplings of various elements lay typically 10% from the measured ones, and within 25% four times in five, though small ones can be far off."}, "notes": ["The gradients are for atoms at rest. Vzz is the tensor's principal value of largest size. A coupling is the size of eQVzz/h, for the isotope's tabulated quadrupole moment Q (Stone, IAEA, INDC(NDS)-0833, 2021).", "Spin–orbit coupling is left out, which can move the gradients at and beside Ta. In our tests it moved some heavy elements' by next to nothing, and Bi's in Bi₂Se₃ by over half."], "caution": "Some of these results are doubtful; see the notes after them.", "structure": {"cell": {"a": 4.14, "c": 4.252}, "sites": [["Ti", "2e", 0, 0.5, 0.5], ["Ta", "1a", 0, 0, 0], ["Zn", "1c", 0.5, 0.5, 0], ["C", "1b", 0, 0, 0.5]], "relaxed_in": "r²SCAN", "starting_structure": "a calculated one from the Alexandria database"}, "values": {"sites": {"Ti": {"Vzz_1e21_V_per_m2": -12.1, "asymmetry": 0.24, "isotope": "49Ti", "quadrupole_coupling_size_MHz": 72.0, "highest_NQR_line_MHz": 15.3}, "Ta": {"Vzz_1e21_V_per_m2": -66.2, "asymmetry": 0.0, "isotope": "181Ta", "quadrupole_coupling_size_MHz": 5074, "highest_NQR_line_MHz": 1087}, "Zn": {"Vzz_1e21_V_per_m2": 0.87, "asymmetry": 0.0, "Vzz_axis": "along c", "isotope": "67Zn", "quadrupole_coupling_size_MHz": 2.57, "highest_NQR_line_MHz": 0.772}, "C": {"Vzz_1e21_V_per_m2": -0.3, "asymmetry": 0.0}}}, "ground_state": {"method": "r²SCAN", "program": "dft", "energy_above_hull_meV_per_atom": 122, "magnetic_order": "none"}, "notes_on_the_results": {"notes": ["At Ti, Ta and C, a coarser mesh of k-points may change the gradient by up to a quarter, or by 0.04 × 10²¹ V/m² where it is small."]}, "run_times": {"this_property": ["r²SCAN single point with electric field gradients, 2 runs (5 atoms): 14 s (2,420 k-points) and 22 s (5,096 k-points) on 4 vCPUs (AMD EPYC)."]}}